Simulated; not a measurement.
{"material": "amorphous Y₀.₆La₀.₄O₁.₅ on InAs", "family": "amorphous insulators on silicon, germanium and other cubic channels", "design": {"channel": "InAs", "host": "Y", "guest": "La", "share": 0.4, "nitrogen": 0}, "what": "one periodic stack of amorphous Y₀.₆La₀.₄O₁.₅ and InAs(001), with two interfaces", "formula": "In48La23Y35As40O99", "method": "A stack is periodic, with two abrupt interfaces on InAs(001), and has no native oxide, interlayer, hydrogen or fixed charge. Both of the channel's faces end in In. The insulator has just enough extra anions to take the electrons of the faces' cut bonds. The insulator was melted and quenched between the faces by the learned potential PET-MAD, with every mass set to 25 u, under restraints that keep the channel whole, its back bonds free of anions, the anions apart and the film unpolarised. Then r²SCAN relaxed it for up to about eight steps at one k-point, with the channel's inner planes held, and lined up the two sides by the potentials at their atoms. The insulator's edges are medians over 6 cells of the glass alone, which PET-MAD quenched and r²SCAN relaxed. They are from PBE0 with 1/ε∞ of exact exchange, in one snapshot of PET-MAD's zero-point and 300 K vibrations. The channel's edges are HSE06's at r²SCAN's lattice, with the valence edge raised as spin–orbit coupling raises r²SCAN's. The code is our DFT code, but for the channel's lattice and spin–orbit shift and the glass's ε∞, which are VASP's.", "check_against_measurements": {"summary": "This method failed its check, against internal photoemission from one group on 12 channels and photoemission from seven groups on silicon. Between channels, a change in the insulator's conduction edge over the channel's valence edge was 0.68 eV off (root mean square), where 0.5 was allowed and predicting no change gives 0.70. A change of insulator was 0.69 eV off for electrons, against 0.64, and 0.87 for holes, against 0.92. Without silica, both were about twice as far off as predicting no change. Against internal photoemission, the conduction edges of insulators other than silica lay 0.5 eV too low on silicon, on average, and 0.5 eV too high on germanium. Barriers for holes were 0.7 eV too high on average, and Al₂O₃'s and HfO₂'s on silicon 0.9 to 2.3 eV too high. Nine of the alloy channels weren't compared, SiGe among them. The channel's gap, which the barrier for electrons subtracts, is unchecked, as are the density, the permittivity and the bonds.", "properties": {}}, "caveats": ["The potential feels no long-range field, and it sets where the ions near the interface end up, and so the interface's dipole. Melting eight pairs again in r²SCAN moved their mean barriers by up to 0.7 eV, and the standard errors leave that out.", "A stack has a gap if r²SCAN gives it over 0.3 eV at its one k-point. The others are averaged in, and the mean is unsound if they are the majority.", "By our own rule, a cell is partly crystallised if its cations' strongest Bragg peak is over half a perfect crystal's. Glassy ones have 0.15 to 0.4 of it, and some lie between.", "The hybrid's gaps of these glasses can miss those of real films by about 2 eV either way. Silica's is 9.9 eV against a measured 8.9 (Afanas'ev and Stesmans, 2000)."], "this_stack": {"electron_barrier_ev": 2.653, "hole_barrier_ev": 2.438, "r2scan_gap_at_one_k_point_ev": 1.214}, "mean_of_all_stacks": {"electron_barrier_ev": 3.129, "hole_barrier_ev": 1.969, "percent_with_a_gap": 100.0}, "partly_crystallised": false, "strongest_bragg_peak_of_the_cations": 0.32, "mean_atom_of_the_channel_faces": {"bonds_to_insulator_anions": 2.562, "bonds_to_insulator_cations": 0.062, "bonds_along_the_face": 0.0, "share_with_under_four_bonds": 0.0}, "largest_force_left_ev_angstrom": 0.342, "quench_ps": 13.8, "structure_from_learned_potential": {"lattice_angstrom": [[12.219, 0.0, 0.0], [0.0, 12.219, 0.0], [0.0, 0.0, 34.419]], "sites_fractional": [["In", 0.043, 0.0345, 0.4462], ["In", 0.2653, 0.2567, 0.438], ["In", 0.9948, 0.458, 0.4533], ["In", 0.2728, 0.7736, 0.4506], ["In", 0.5513, 0.0345, 0.4585], ["In", 0.7592, 0.2739, 0.4347], ["In", 0.5142, 0.5267, 0.4576], ["In", 0.7522, 0.7619, 0.4403], ["As", 0.1272, 0.3807, 0.3972], ["As", 0.3956, 0.1201, 0.4009], ["As", 0.1363, 0.8806, 0.403], ["As", 0.3832, 0.6324, 0.4059], ["As", 0.616, 0.396, 0.3996], ["As", 0.8907, 0.1317, 0.4012], ["As", 0.6258, 0.8957, 0.4026], ["As", 0.8839, 0.6205, 0.4031], ["In", 0.0062, 0.2553, 0.3531], ["In", 0.2604, 0.0076, 0.3558], ["In", 0.0029, 0.7513, 0.3568], ["In", 0.2567, 0.5093, 0.3559], ["In", 0.5029, 0.2541, 0.3554], ["In", 0.7582, 0.0084, 0.3554], ["In", 0.5029, 0.7549, 0.3567], ["In", 0.7543, 0.5076, 0.3552], ["As", 0.125, 0.125, 0.3106], ["As", 0.375, 0.375, 0.3106], ["As", 0.125, 0.625, 0.3106], ["As", 0.375, 0.875, 0.3106], ["As", 0.625, 0.125, 0.3106], ["As", 0.875, 0.375, 0.3106], ["As", 0.625, 0.625, 0.3106], ["As", 0.875, 0.875, 0.3106], ["In", 0.0, 0.0, 0.2663], ["In", 0.25, 0.25, 0.2663], ["In", 0.0, 0.5, 0.2663], ["In", 0.25, 0.75, 0.2663], ["In", 0.5, 0.0, 0.2663], ["In", 0.75, 0.25, 0.2663], ["In", 0.5, 0.5, 0.2663], ["In", 0.75, 0.75, 0.2663], ["As", 0.125, 0.375, 0.2219], ["As", 0.375, 0.125, 0.2219], ["As", 0.125, 0.875, 0.2219], ["As", 0.375, 0.625, 0.2219], ["As", 0.625, 0.375, 0.2219], ["As", 0.875, 0.125, 0.2219], ["As", 0.625, 0.875, 0.2219], ["As", 0.875, 0.625, 0.2219], ["In", 0.0, 0.25, 0.1775], ["In", 0.25, 0.0, 0.1775], ["In", 0.0, 0.75, 0.1775], ["In", 0.25, 0.5, 0.1775], ["In", 0.5, 0.25, 0.1775], ["In", 0.75, 0.0, 0.1775], ["In", 0.5, 0.75, 0.1775], ["In", 0.75, 0.5, 0.1775], ["As", 0.125, 0.125, 0.1331], ["As", 0.375, 0.375, 0.1331], ["As", 0.125, 0.625, 0.1331], ["As", 0.375, 0.875, 0.1331], ["As", 0.625, 0.125, 0.1331], ["As", 0.875, 0.375, 0.1331], ["As", 0.625, 0.625, 0.1331], ["As", 0.875, 0.875, 0.1331], ["In", 0.992, 0.0091, 0.0883], ["In", 0.2489, 0.2507, 0.0893], ["In", 0.0028, 0.4986, 0.0871], ["In", 0.2556, 0.7433, 0.0873], ["In", 0.5038, 0.0013, 0.0889], ["In", 0.7601, 0.2374, 0.0888], ["In", 0.4943, 0.5089, 0.0887], ["In", 0.7541, 0.7438, 0.0889], ["As", 0.1255, 0.3658, 0.0405], ["As", 0.3894, 0.1443, 0.0434], ["As", 0.1215, 0.8767, 0.0464], ["As", 0.373, 0.6198, 0.0379], ["As", 0.6303, 0.3769, 0.0512], ["As", 0.8633, 0.1096, 0.0375], ["As", 0.6165, 0.8592, 0.0465], ["As", 0.8768, 0.6217, 0.041], ["In", 0.9703, 0.2682, 0.0003], ["In", 0.2649, 0.0008, 0.0118], ["In", 0.017, 0.7398, 0.9989], ["In", 0.2461, 0.4836, 0.9923], ["In", 0.4982, 0.2965, 0.0006], ["In", 0.7348, 0.8975, 0.986], ["In", 0.4824, 0.7667, 0.9924], ["In", 0.7568, 0.4769, 0.0021], ["O", 0.8518, 0.6562, 0.641], ["O", 0.6282, 0.4094, 0.7265], ["O", 0.8128, 0.1479, 0.8624], ["O", 0.5649, 0.1152, 0.8731], ["Y", 0.6028, 0.2159, 0.5894], ["La", 0.039, 0.9802, 0.5595], ["O", 0.9561, 0.3612, 0.5726], ["O", 0.19, 0.4403, 0.9292], ["O", 0.0288, 0.9871, 0.6281], ["O", 0.1737, 0.6277, 0.8704], ["O", 0.2173, 0.3491, 0.5542], ["O", 0.4933, 0.0245, 0.7293], ["Y", 0.6843, 0.0327, 0.7372], ["Y", 0.247, 0.4516, 0.8638], ["O", 0.5775, 0.2293, 0.9519], ["Y", 0.3939, 0.0321, 0.8566], ["Y", 0.2335, 0.2615, 0.6962], ["O", 0.4174, 0.6977, 0.9373], ["O", 0.2235, 0.5649, 0.5812], ["O", 0.8151, 0.3186, 0.7679], ["O", 0.6591, 0.1702, 0.4681], ["Y", 0.4935, 0.1049, 0.6686], ["Y", 0.3273, 0.0075, 0.7486], ["O", 0.6108, 0.6227, 0.7917], ["Y", 0.5169, 0.2811, 0.4951], ["O", 0.3656, 0.8619, 0.493], ["O", 0.4371, 0.5965, 0.5105], ["O", 0.0844, 0.7839, 0.9411], ["O", 0.162, 0.1419, 0.4705], ["Y", 0.1642, 0.788, 0.7391], ["O", 0.1463, 0.3481, 0.7481], ["O", 0.9719, 0.9696, 0.8948], ["O", 0.8177, 0.6657, 0.7276], ["O", 0.9765, 0.9392, 0.4905], ["O", 0.6202, 0.9321, 0.5056], ["La", 0.8177, 0.4775, 0.6187], ["La", 0.501, 0.4395, 0.6765], ["O", 0.3844, 0.9084, 0.9833], ["O", 0.5125, 0.9228, 0.8307], ["O", 0.7095, 0.8568, 0.8729], ["O", 0.109, 0.4442, 0.821], ["O", 0.9574, 0.5757, 0.4947], ["Y", 0.2192, 0.5949, 0.6494], ["La", 0.5247, 0.7929, 0.7795], ["Y", 0.737, 0.2825, 0.8266], ["O", 0.5845, 0.3715, 0.8142], ["O", 0.3829, 0.5916, 0.6735], ["La", 0.5247, 0.0316, 0.9479], ["O", 0.8482, 0.3592, 0.9704], ["O", 0.6206, 0.4405, 0.4995], ["O", 0.7209, 0.8453, 0.622], ["Y", 0.0057, 0.5982, 0.83], ["O", 0.2513, 0.9106, 0.8647], ["Y", 0.5212, 0.7728, 0.5036], ["O", 0.8472, 0.3757, 0.4763], ["O", 0.8201, 0.7535, 0.4975], ["O", 0.431, 0.7051, 0.8397], ["O", 0.71, 0.3581, 0.5804], ["O", 0.2329, 0.9156, 0.5697], ["La", 0.8315, 0.0004, 0.6446], ["Y", 0.2082, 0.236, 0.7972], ["O", 0.0082, 0.1874, 0.9462], ["O", 0.6595, 0.5168, 0.9552], ["Y", 0.5116, 0.2737, 0.8939], ["O", 0.8443, 0.9494, 0.5681], ["Y", 0.264, 0.7577, 0.832], ["O", 0.885, 0.8407, 0.9682], ["O", 0.2746, 0.884, 0.7004], ["O", 0.3301, 0.4882, 0.8055], ["Y", 0.4908, 0.5366, 0.9342], ["La", 0.3288, 0.2464, 0.596], ["O", 0.0452, 0.5323, 0.6421], ["Y", 0.9611, 0.0773, 0.8448], ["O", 0.6877, 0.8989, 0.7805], ["O", 0.854, 0.429, 0.6845], ["O", 0.4366, 0.1214, 0.4914], ["O", 0.0261, 0.8944, 0.7377], ["O", 0.8515, 0.4503, 0.8305], ["O", 0.7745, 0.9082, 0.7005], ["O", 0.9408, 0.1499, 0.5245], ["O", 0.8973, 0.0037, 0.7945], ["O", 0.4911, 0.2736, 0.6378], ["Y", 0.7768, 0.5616, 0.4961], ["O", 0.036, 0.1886, 0.8009], ["Y", 0.3326, 0.0279, 0.5301], ["La", 0.0079, 0.9969, 0.9583], ["La", 0.7616, 0.508, 0.8952], ["O", 0.5422, 0.7555, 0.7127], ["O", 0.354, 0.13, 0.7993], ["La", 0.7403, 0.5176, 0.7657], ["O", 0.0176, 0.7844, 0.5548], ["O", 0.4821, 0.326, 0.5553], ["O", 0.5987, 0.5988, 0.8835], ["La", 0.5177, 0.254, 0.7637], ["Y", 0.4063, 0.7801, 0.674], ["O", 0.7231, 0.0377, 0.9514], ["O", 0.2208, 0.3606, 0.6422], ["O", 0.1195, 0.602, 0.9873], ["O", 0.1466, 0.6279, 0.7098], ["Y", 0.8287, 0.2888, 0.5366], ["O", 0.7483, 0.5847, 0.5573], ["Y", 0.547, 0.7845, 0.8871], ["O", 0.2002, 0.1264, 0.5564], ["O", 0.4408, 0.9227, 0.9057], ["O", 0.6232, 0.5231, 0.632], ["O", 0.6924, 0.3324, 0.8889], ["Y", 0.9789, 0.3657, 0.7855], ["O", 0.4266, 0.4383, 0.8841], ["O", 0.1949, 0.03, 0.9557], ["Y", 0.7709, 0.2861, 0.709], ["O", 0.2162, 0.268, 0.8626], ["O", 0.1878, 0.6895, 0.4947], ["Y", 0.0906, 0.6011, 0.9255], ["La", 0.7764, 0.2048, 0.9309], ["La", 0.7059, 0.7362, 0.6773], ["O", 0.865, 0.1265, 0.7079], ["O", 0.7138, 0.1502, 0.5461], ["Y", 0.792, 0.0188, 0.5146], ["La", 0.5705, 0.9333, 0.5902], ["La", 0.2199, 0.9589, 0.6385], ["O", 0.3054, 0.1266, 0.6594], ["O", 0.6501, 0.0815, 0.6313], ["La", 0.2101, 0.23, 0.9276], ["O", 0.3073, 0.8474, 0.7774], ["O", 0.1426, 0.681, 0.7917], ["La", 0.8622, 0.8228, 0.7691], ["La", 0.2704, 0.8529, 0.9283], ["O", 0.3867, 0.309, 0.7192], ["O", 0.9806, 0.5292, 0.7616], ["O", 0.9337, 0.6063, 0.8954], ["O", 0.119, 0.3876, 0.4863], ["Y", 0.106, 0.4275, 0.5969], ["O", 0.486, 0.7746, 0.5643], ["O", 0.6631, 0.1413, 0.7909], ["Y", 0.0076, 0.7479, 0.4947], ["O", 0.3965, 0.4044, 0.9705], ["O", 0.6328, 0.6576, 0.4681], ["O", 0.1817, 0.119, 0.7397], ["La", 0.8779, 0.8047, 0.8926], ["O", 0.2622, 0.7603, 0.631], ["La", 0.8408, 0.7525, 0.5779], ["Y", 0.9587, 0.5744, 0.6963], ["La", 0.281, 0.7403, 0.5608], ["Y", 0.1012, 0.2393, 0.5211], ["Y", 0.4977, 0.5323, 0.8306], ["Y", 0.1891, 0.5184, 0.7652], ["Y", 0.6717, 0.0052, 0.8363], ["La", 0.2609, 0.4918, 0.5105], ["O", 0.3746, 0.3683, 0.4703], ["O", 0.6054, 0.8267, 0.9523], ["O", 0.6221, 0.1862, 0.7083], ["O", 0.9144, 0.749, 0.828], ["O", 0.4579, 0.9284, 0.6436], ["O", 0.3766, 0.1579, 0.9117], ["La", 0.5696, 0.5036, 0.5652], ["O", 0.4479, 0.0876, 0.5764], ["Y", 0.0004, 0.0704, 0.7461]]}, "structure_after_r2scan": {"lattice_angstrom": [[12.219, 0.0, 0.0], [0.0, 12.219, 0.0], [0.0, 0.0, 34.419]], "sites_fractional": [["In", 0.0457, 0.0172, 0.4471], ["In", 0.2543, 0.2512, 0.4446], ["In", 0.9904, 0.4352, 0.4529], ["In", 0.257, 0.7571, 0.4501], ["In", 0.5217, 0.0232, 0.4549], ["In", 0.7508, 0.2559, 0.4343], ["In", 0.5007, 0.4987, 0.4587], ["In", 0.7399, 0.7414, 0.4398], ["As", 0.1251, 0.3717, 0.3961], ["As", 0.3824, 0.1214, 0.4009], ["As", 0.136, 0.873, 0.4], ["As", 0.3791, 0.622, 0.4062], ["As", 0.6151, 0.3871, 0.3997], ["As", 0.8909, 0.12, 0.4024], ["As", 0.6201, 0.8844, 0.4029], ["As", 0.8823, 0.6137, 0.4031], ["In", 0.0001, 0.2486, 0.3536], ["In", 0.2566, 0.0038, 0.3552], ["In", 0.9976, 0.7471, 0.357], ["In", 0.2529, 0.5059, 0.3563], ["In", 0.4989, 0.2505, 0.3558], ["In", 0.7536, 0.0015, 0.3565], ["In", 0.4977, 0.7484, 0.3574], ["In", 0.7514, 0.5036, 0.3557], ["As", 0.125, 0.125, 0.3106], ["As", 0.375, 0.375, 0.3106], ["As", 0.125, 0.625, 0.3106], ["As", 0.375, 0.875, 0.3106], ["As", 0.625, 0.125, 0.3106], ["As", 0.875, 0.375, 0.3106], ["As", 0.625, 0.625, 0.3106], ["As", 0.875, 0.875, 0.3106], ["In", 0.0, 0.0, 0.2663], ["In", 0.25, 0.25, 0.2663], ["In", 0.0, 0.5, 0.2663], ["In", 0.25, 0.75, 0.2663], ["In", 0.5, 0.0, 0.2663], ["In", 0.75, 0.25, 0.2663], ["In", 0.5, 0.5, 0.2663], ["In", 0.75, 0.75, 0.2663], ["As", 0.125, 0.375, 0.2219], ["As", 0.375, 0.125, 0.2219], ["As", 0.125, 0.875, 0.2219], ["As", 0.375, 0.625, 0.2219], ["As", 0.625, 0.375, 0.2219], ["As", 0.875, 0.125, 0.2219], ["As", 0.625, 0.875, 0.2219], ["As", 0.875, 0.625, 0.2219], ["In", 0.0, 0.25, 0.1775], ["In", 0.25, 0.0, 0.1775], ["In", 0.0, 0.75, 0.1775], ["In", 0.25, 0.5, 0.1775], ["In", 0.5, 0.25, 0.1775], ["In", 0.75, 0.0, 0.1775], ["In", 0.5, 0.75, 0.1775], ["In", 0.75, 0.5, 0.1775], ["As", 0.125, 0.125, 0.1331], ["As", 0.375, 0.375, 0.1331], ["As", 0.125, 0.625, 0.1331], ["As", 0.375, 0.875, 0.1331], ["As", 0.625, 0.125, 0.1331], ["As", 0.875, 0.375, 0.1331], ["As", 0.625, 0.625, 0.1331], ["As", 0.875, 0.875, 0.1331], ["In", 0.9896, 0.0107, 0.0879], ["In", 0.2463, 0.2523, 0.0886], ["In", 0.9997, 0.5004, 0.0862], ["In", 0.2535, 0.7449, 0.087], ["In", 0.5022, 0.0026, 0.0879], ["In", 0.7561, 0.2406, 0.088], ["In", 0.4921, 0.5103, 0.0881], ["In", 0.7512, 0.747, 0.0882], ["As", 0.1164, 0.3634, 0.0404], ["As", 0.3847, 0.1441, 0.0425], ["As", 0.1156, 0.8749, 0.0467], ["As", 0.3672, 0.6194, 0.038], ["As", 0.6231, 0.3761, 0.0497], ["As", 0.8543, 0.1068, 0.0381], ["As", 0.6089, 0.8563, 0.0464], ["As", 0.871, 0.6218, 0.0399], ["In", 0.9588, 0.2665, 0.9998], ["In", 0.2568, 0.0001, 0.0115], ["In", 0.0099, 0.7417, 0.9978], ["In", 0.2359, 0.4834, 0.9929], ["In", 0.4885, 0.2982, 0.9986], ["In", 0.7196, 0.8998, 0.9845], ["In", 0.4732, 0.7651, 0.9909], ["In", 0.7458, 0.4799, 0.0002], ["O", 0.8223, 0.6559, 0.6413], ["O", 0.5998, 0.3996, 0.7278], ["O", 0.795, 0.1523, 0.8625], ["O", 0.5497, 0.1067, 0.8724], ["Y", 0.5963, 0.2318, 0.5983], ["La", 0.0058, 0.9651, 0.5566], ["O", 0.9696, 0.334, 0.562], ["O", 0.1723, 0.434, 0.9281], ["O", 0.0026, 0.9758, 0.6257], ["O", 0.1527, 0.6209, 0.8698], ["O", 0.2063, 0.3365, 0.554], ["O", 0.4712, 0.0184, 0.7301], ["Y", 0.6683, 0.0302, 0.7377], ["Y", 0.2257, 0.4475, 0.8622], ["O", 0.5577, 0.234, 0.9482], ["Y", 0.3755, 0.0232, 0.8553], ["Y", 0.2083, 0.2519, 0.6958], ["O", 0.4024, 0.6942, 0.9367], ["O", 0.2057, 0.5555, 0.5805], ["O", 0.7912, 0.3148, 0.7675], ["O", 0.6488, 0.1454, 0.4652], ["Y", 0.4711, 0.0888, 0.6689], ["Y", 0.3024, 0.0009, 0.7463], ["O", 0.5888, 0.6098, 0.7902], ["Y", 0.5199, 0.2556, 0.5036], ["O", 0.3493, 0.8467, 0.4921], ["O", 0.4207, 0.5814, 0.5098], ["O", 0.0663, 0.779, 0.9393], ["O", 0.1644, 0.1165, 0.4769], ["Y", 0.142, 0.7847, 0.7387], ["O", 0.1197, 0.343, 0.7465], ["O", 0.9542, 0.9702, 0.8939], ["O", 0.8011, 0.6689, 0.7282], ["O", 0.0025, 0.9065, 0.4891], ["O", 0.5936, 0.9239, 0.5046], ["La", 0.7978, 0.4769, 0.6223], ["La", 0.4706, 0.4265, 0.6779], ["O", 0.3748, 0.9063, 0.9834], ["O", 0.4978, 0.912, 0.8319], ["O", 0.6959, 0.8519, 0.873], ["O", 0.0865, 0.4399, 0.8195], ["O", 0.9504, 0.5472, 0.4953], ["Y", 0.1945, 0.5906, 0.6475], ["La", 0.5044, 0.7842, 0.7793], ["Y", 0.713, 0.2774, 0.8257], ["O", 0.5426, 0.3423, 0.821], ["O", 0.3574, 0.5824, 0.6711], ["La", 0.5056, 0.0357, 0.945], ["O", 0.8367, 0.3577, 0.9709], ["O", 0.6149, 0.4211, 0.5028], ["O", 0.6946, 0.8459, 0.6218], ["Y", 0.9858, 0.5933, 0.8298], ["O", 0.2356, 0.8994, 0.8646], ["Y", 0.5075, 0.761, 0.5002], ["O", 0.8381, 0.3594, 0.4751], ["O", 0.8068, 0.7283, 0.497], ["O", 0.4106, 0.6967, 0.8381], ["O", 0.7479, 0.3141, 0.5948], ["O", 0.2041, 0.8977, 0.5636], ["La", 0.809, 0.9987, 0.6431], ["Y", 0.189, 0.2324, 0.7951], ["O", 0.9978, 0.1877, 0.946], ["O", 0.6469, 0.5186, 0.9538], ["Y", 0.4939, 0.2725, 0.8866], ["O", 0.8072, 0.9482, 0.5637], ["Y", 0.2439, 0.7489, 0.831], ["O", 0.8719, 0.8441, 0.9683], ["O", 0.2492, 0.8776, 0.6983], ["O", 0.3061, 0.4843, 0.8039], ["Y", 0.4756, 0.5332, 0.9327], ["La", 0.312, 0.2289, 0.5966], ["O", 0.0174, 0.518, 0.641], ["Y", 0.9405, 0.0789, 0.8447], ["O", 0.6664, 0.8913, 0.7793], ["O", 0.8215, 0.4375, 0.6899], ["O", 0.4178, 0.1114, 0.4919], ["O", 0.0063, 0.8932, 0.7411], ["O", 0.8283, 0.4528, 0.8281], ["O", 0.7572, 0.91, 0.7001], ["O", 0.9052, 0.1352, 0.5203], ["O", 0.8692, 0.0056, 0.7952], ["O", 0.4635, 0.257, 0.6414], ["Y", 0.7658, 0.5409, 0.4959], ["O", 0.0157, 0.1854, 0.8001], ["Y", 0.291, 0.021, 0.5248], ["La", 0.9956, 0.9974, 0.957], ["La", 0.7429, 0.5104, 0.8914], ["O", 0.5172, 0.7469, 0.7121], ["O", 0.3329, 0.1212, 0.7979], ["La", 0.7247, 0.5153, 0.762], ["O", 0.9806, 0.7682, 0.557], ["O", 0.4741, 0.3239, 0.5609], ["O", 0.5769, 0.5951, 0.8815], ["La", 0.4912, 0.2382, 0.7641], ["Y", 0.3812, 0.7721, 0.6737], ["O", 0.7036, 0.0424, 0.9519], ["O", 0.2015, 0.3494, 0.6419], ["O", 0.1171, 0.6057, 0.9861], ["O", 0.1227, 0.6267, 0.7076], ["Y", 0.8164, 0.2831, 0.5372], ["O", 0.7333, 0.5619, 0.5578], ["Y", 0.5305, 0.7816, 0.8857], ["O", 0.1657, 0.1125, 0.5615], ["O", 0.4228, 0.9183, 0.9051], ["O", 0.5951, 0.4799, 0.6272], ["O", 0.6742, 0.3346, 0.8874], ["Y", 0.9571, 0.3612, 0.7842], ["O", 0.4031, 0.4366, 0.8835], ["O", 0.1838, 0.0261, 0.9559], ["Y", 0.7451, 0.2826, 0.7089], ["O", 0.1957, 0.2648, 0.86], ["O", 0.1757, 0.6702, 0.4947], ["Y", 0.0736, 0.5923, 0.9253], ["La", 0.755, 0.2096, 0.9304], ["La", 0.6856, 0.7447, 0.6791], ["O", 0.8422, 0.126, 0.7082], ["O", 0.6617, 0.1694, 0.5416], ["Y", 0.7432, 0.0339, 0.5133], ["La", 0.5428, 0.9314, 0.5873], ["La", 0.1983, 0.9522, 0.6332], ["O", 0.2826, 0.1123, 0.6612], ["O", 0.6244, 0.0749, 0.6288], ["La", 0.1953, 0.2285, 0.9252], ["O", 0.2876, 0.8409, 0.7761], ["O", 0.1215, 0.6752, 0.7904], ["La", 0.8443, 0.8205, 0.7712], ["La", 0.2567, 0.8452, 0.9287], ["O", 0.3563, 0.3005, 0.7218], ["O", 0.9614, 0.5247, 0.76], ["O", 0.917, 0.6013, 0.895], ["O", 0.1251, 0.3535, 0.4814], ["Y", 0.0924, 0.4161, 0.5963], ["O", 0.4865, 0.7503, 0.5617], ["O", 0.6439, 0.1348, 0.7907], ["Y", 0.9951, 0.7233, 0.498], ["O", 0.3842, 0.4088, 0.9714], ["O", 0.6193, 0.637, 0.4679], ["O", 0.1574, 0.1137, 0.7398], ["La", 0.8654, 0.8016, 0.8936], ["O", 0.2441, 0.7531, 0.6281], ["La", 0.8035, 0.7487, 0.5757], ["Y", 0.9384, 0.5761, 0.6964], ["La", 0.2721, 0.7301, 0.559], ["Y", 0.0799, 0.2283, 0.5247], ["Y", 0.474, 0.5243, 0.8292], ["Y", 0.1647, 0.5133, 0.7635], ["Y", 0.6552, 0.9977, 0.836], ["La", 0.25, 0.4762, 0.5112], ["O", 0.3793, 0.358, 0.4731], ["O", 0.5931, 0.8243, 0.951], ["O", 0.6012, 0.1767, 0.7072], ["O", 0.8985, 0.7459, 0.829], ["O", 0.438, 0.9159, 0.6426], ["O", 0.36, 0.1542, 0.9077], ["La", 0.543, 0.5126, 0.5629], ["O", 0.402, 0.0658, 0.5746], ["Y", 0.9766, 0.0685, 0.7466]]}, "definitions": "The barrier for holes is the channel's valence edge less the insulator's, and that for electrons is the insulator's conduction edge less the channel's. By our own rule, the glass's valence edge passes over one filled level for every 20 anions, which in oxides usually puts it 0.2 to 0.7 eV under the highest, and with nitrogen can put it further. Its conduction edge passes over up to as many empty levels that are spread over fewer than ten atoms.", "run_times": ["r²SCAN and HSE06 on the channel's crystal in our DFT code (8 atoms): 52 s on 16 vCPUs (AMD EPYC).", "melt, quench and vibrations of the glass with PET-MAD, 6 runs (95 atoms): 1,734 to 2,114 s each on 4 vCPUs (AMD EPYC).", "r²SCAN relaxation of the glass in our DFT code, 6 runs (95 atoms): 116 to 530 s each on 16 vCPUs (AMD EPYC, Intel Xeon).", "levels of the glass in our DFT code, once with HSE06 and twice with dielectric-dependent PBE0, 6 runs (95 atoms): 254 to 1,457 s each on 16 vCPUs (AMD EPYC, Intel Xeon).", "melt and quench of the insulator on the channel with PET-MAD, 10 runs (245 atoms): 675 to 1,575 s each on 16 vCPUs (AMD EPYC, Intel Xeon).", "r²SCAN relaxation of the stack in our DFT code, 10 runs (245 atoms): 369 to 1,183 s each on 16 vCPUs (AMD EPYC, Intel Xeon)."]}